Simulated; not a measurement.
{"material": "amorphous Si₈₈Al₁₂ oxide", "nominal_atomic_percent": {"Al": 4.08, "O": 65.99, "Si": 29.93}, "how_its_cells_were_made": "The learned potential PET-MAD-S 1.6 cooled 6 melts of about 100 atoms (starting temperature 4200 to 4500 K) at 92 to 99 K/ps, with its pressure corrected to DFT's, to 45% of their starting temperature, and then to 300 K in a few ps. VASP, in r²SCAN+rVV10 without spin, then relaxed each glass's atoms and volume at 0 K. Springs kept the hot anions from pairing. So fast a quench leaves more disorder than a real glass has, and the composition may really crystallise or unmix.", "cell": "Number 3 of 6. One cell's values scatter about the glass's.", "atoms_in_the_cell": {"Al": 4, "O": 66, "Si": 30}, "structure": {"method": "A learned potential's quench, last relaxed in r²SCAN+rVV10 by our DFT code.", "cubic_cell_side_angstrom": 11.366, "positions_angstrom": {"Al": [[7.43, 6.0, 8.74], [5.79, 7.6, 7.19], [5.2, 2.07, 6.13], [4.62, 10.1, 6.56]], "O": [[0.22, 9.01, 8.1], [9.97, 7.61, 6.54], [0.23, 8.33, 1.66], [4.62, 9.81, 10.43], [8.77, 2.17, 7.87], [4.12, 6.52, 10.6], [10.37, 10.14, 5.97], [2.04, 6.78, 0.72], [8.71, 4.62, 0.24], [3.41, 9.73, 3.05], [10.99, 4.23, 3.82], [0.24, 7.62, 10.38], [8.98, 9.48, 8.01], [4.41, 7.8, 1.49], [10.88, 5.94, 0.87], [4.22, 1.56, 9.6], [4.98, 6.68, 6.05], [4.45, 4.84, 4.25], [11.34, 1.88, 8.26], [2.43, 1.81, 7.74], [3.02, 10.77, 8.62], [3.91, 5.16, 1.48], [1.06, 6.57, 8.02], [5.53, 2.47, 0.38], [5.68, 6.4, 8.64], [8.16, 2.06, 0.76], [8.65, 7.28, 1.0], [4.89, 4.11, 9.84], [1.17, 4.06, 7.25], [7.07, 10.37, 9.39], [6.18, 2.7, 7.36], [4.67, 0.49, 7.04], [9.58, 0.24, 9.45], [1.23, 8.72, 4.15], [0.76, 2.0, 3.11], [6.73, 8.77, 0.1], [10.28, 0.56, 4.22], [4.68, 8.92, 7.95], [0.62, 1.91, 5.75], [9.12, 9.35, 10.67], [3.64, 2.76, 5.61], [8.11, 7.08, 9.85], [3.28, 5.35, 8.28], [5.9, 8.92, 3.45], [3.66, 2.87, 2.78], [7.05, 1.94, 9.75], [10.48, 3.1, 1.44], [8.01, 10.38, 4.55], [1.55, 11.27, 4.3], [3.05, 3.07, 0.14], [7.53, 6.87, 7.14], [9.14, 5.53, 5.31], [6.45, 0.07, 0.26], [6.12, 9.24, 6.05], [1.5, 4.17, 1.94], [3.23, 9.78, 5.65], [10.86, 6.86, 3.79], [9.93, 2.7, 10.26], [7.91, 7.79, 4.78], [5.74, 2.37, 4.48], [7.7, 4.35, 8.77], [10.12, 9.38, 3.46], [3.72, 7.31, 3.91], [2.49, 8.38, 9.38], [8.97, 5.4, 2.7], [2.49, 5.88, 5.82]], "Si": [[9.32, 3.11, 0.33], [4.36, 3.22, 4.21], [6.98, 9.12, 4.63], [11.32, 8.32, 3.26], [8.64, 6.93, 5.93], [4.39, 8.44, 2.98], [6.19, 10.11, 10.75], [4.39, 2.8, 10.65], [8.16, 8.09, 11.08], [1.99, 5.45, 7.3], [9.28, 5.81, 1.17], [10.28, 9.07, 7.17], [4.45, 5.58, 9.34], [3.63, 6.58, 0.77], [7.37, 2.83, 8.41], [2.36, 9.88, 4.3], [0.23, 3.4, 2.56], [6.83, 1.62, 11.32], [9.91, 1.75, 8.95], [0.51, 7.18, 0.55], [0.46, 1.08, 4.39], [3.57, 0.88, 8.29], [1.0, 7.87, 8.97], [8.71, 10.26, 9.39], [10.01, 5.5, 3.93], [3.03, 3.8, 1.62], [1.05, 2.44, 7.2], [3.9, 6.14, 5.03], [3.69, 9.41, 9.19], [9.66, 10.48, 4.55]]}}, "density": {"method": "The volume that VASP's r²SCAN+rVV10 gave after the learned potential's quench.", "known_error": "It was 4% from the measured density (root mean square) in 45 oxide glasses and dense films.", "g_per_cm3": 2.27}, "thermal_conductivity": {"method": "Calculated by the harmonic theory of Allen and Feldman, in r²SCAN+rVV10 without spin, by our plane-wave PAW DFT code. That relaxed the cell's atoms again at its volume, to 0.003 eV/Å, and found its force constants by perturbation theory, at 500 eV and Γ. They were interpolated to 4×4×4 wavevectors, with the long-ranged forces of the Born charges. A mode's diffusivity sums its couplings to the others by the heat flux, and we gave that sum's delta function a Gaussian's standard deviation of 1.5 meV, which is four spacings of the lower half of the modes. The modes have Bose–Einstein statistics, and the structure is frozen at every temperature. Anharmonicity, the long free paths of sound waves, any electrons' heat and a film's interfaces are left out.", "known_error": "It usually reads low, and it failed its check on films. For about 55 bulk oxide glasses at room temperature, it gave a median 0.8 of the measured value, and 0.65 to 1.1 for eight in ten. About a quarter of those were measured as diffusivities, which we multiplied by our own heat capacities. For 19 oxide and nitride films the median was 0.8 too, but that range was 0.5 to 1.6, and it predicted the changes between one laboratory's films no better than assuming none. In–Zn and In–Ga–Zn oxides read 0.45 to 0.75, and no oxide of Hf or Zr could be checked. Other temperatures are nearly unchecked, and the cold values can be much lower still, as Si₃N₄'s was at 100 K.", "at_300_k_w_per_m_k": 0.975, "along_x_y_and_z_at_300_k_w_per_m_k": [0.92, 1.06, 0.939], "by_temperature_w_per_m_k": {"100 K": 0.472, "150 K": 0.668, "200 K": 0.804, "250 K": 0.901, "300 K": 0.975, "400 K": 1.07, "500 K": 1.14, "600 K": 1.18}}, "dielectric_response": {"method": "Perturbation theory in r²SCAN+rVV10 by our DFT code, on a shifted 2×2×2 mesh, with the ions' part from the harmonic modes at Γ. One soft mode can dominate that part in a cell.", "known_error": "These weren't themselves checked against measurements. In 356 oxide cells both constants were a median 2% above those of a method in VASP, whose static constant erred by about 25% against measured oxides. That one was 1.6 to 1.8 times too high for five of nine films with much La or Zr, and only 0.4 to 0.6 of the four highest measured constants, those of Nb₂O₅, SrTa₂O₆, LaLuO₃ and a bismuth borate.", "electronic_dielectric_constant": 2.17, "static_dielectric_constant": 3.98, "mean_born_charges_e": {"Al": 2.61, "O": -1.62, "Si": 3.21}}, "run_times": ["r²SCAN+rVV10 relaxation, perturbation theory with a field and Allen–Feldman sums in our DFT code (100 atoms): 499 s on 16 vCPUs (AMD EPYC)."]}